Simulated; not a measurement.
{"film": "amorphous In–Ga–Zn oxide (In:Ga:Zn = 1:3:6)", "defect": "one added H", "series": "Added H atoms in amorphous In–Ga–Zn oxide (In:Ga:Zn = 1:3:6), from site to site", "method": "Plane-wave PAW DFT in our DFT code, at the one k-point (¼, ¼, ¼) and at the film's own fixed lattice. r²SCAN found the structures, with the middle of a smooth cutoff at 330 eV in the searches and then at 540 eV. HSE06, DD-PBE0 and HISS are single points at those structures, at 510 eV. DD-PBE0 has 1/ε∞ = 0.288 of exact exchange, by the film's calculated ε∞, and HISS is a double range-separated hybrid. An even number of electrons was relaxed without spin, and then tested for a lower magnetic state in r²SCAN, but in the hybrids only at saddles with a narrow gap. \"HSE06, relaxed\" is no single point, but has each structure converged again in HSE06. At each charge DFT relaxed starting structures about the site, and for a full shell that stayed there a learned potential proposed more. The lowest form at the site was taken, which needn't be the lowest in the cell. Where hops were searched, it then settled, step by step, into any lower minimum that it reaches with its electrons kept, either over less than 0.2 eV or, if that minimum is no hop away, by a way no higher than its lowest hop. Values are for the settled form unless they say otherwise. H was searched throughout one sphere, of radius 3.5 Å about an O, so its forms lie at different places. At +1 it's a hydroxyl. At −1 it was searched as H⁻ on metal, and separately as a hydroxyl beside two electrons that metals trap within 4.2 Å of the H, and a level takes the lower of those in each method unless it says otherwise. That second search mostly began by drawing two metals together as the O between them made way. It had no learned potential, hops or settling, so how fast its form arises is unknown, and charge 0 wasn't started from it. A hop moves an O or H by over 1.5 Å to another site, or changes what an H is bonded to. It keeps any trapped electrons at every minimum and saddle on its way, and in r²SCAN has a barrier back of at least 0.15 eV. Its barrier is r²SCAN's highest saddle over the start, with no zero-point energy or correction for images. Where it has several, those within 0.1 eV of that one were tested too, and some lower ones, as where its prefactor is large. Its rate adds the waiting time over any of them that lengthens the wait by a quarter or more in some method. An untested one may still be the slowest. A rate is along that one way, and counts no time in any minimum but the start. A hop's end may fall further. A single hop may be undone, so these aren't the activation energies of diffusion. Climbing-image nudged elastic bands (NEBs) ran towards the likeliest neighbouring minima. A saddle was sought at each hump, and any that converged was relaxed down both sides, until saddles, or NEBs with no hump, joined the two ends, or a few rounds had run. The lowest hops found are given, with each sort of end in turn. Rates are from harmonic transition-state theory with quantum modes and no thermal expansion, times Skodje and Truhlar's tunnelling factor for a parabolic barrier. A prefactor is one saddle's rate divided by exp(−barrier/kT), so it includes the zero-point energy, which the barrier leaves out. Every method's rate has r²SCAN's prefactor, in which any other mode within 15 cm⁻¹ of zero counts as 15. The modes are the whole cell's, at the lower cutoff. Structures and charges are r²SCAN's. In, Ga and Zn count as bonded to O within 2.65, 2.35 and 2.5 Å, and to H within 2.45, 2.2 and 2.25. A bond to O is broken or made if it passes that by 0.15 Å on both sides. Coordinates are in Å from the O, the vacant site, the H or the middle of two H.", "film's_making": "The film is modelled by 8 cubic, periodic and stoichiometric cells of 154 atoms, with no surface and no hydrogen of their own. A learned potential cooled each from a melt, at 10 K/ps from 1,900 to 700 K, at no pressure. r²SCAN relaxed the cells to zero pressure, though a cube keeps a shear stress of about 1 GPa, and aged them: it put a vacancy (neutral, and +2) or a proton at each O, or a hydride beside each metal atom, relaxed, undid that and relaxed again, and kept any form that was over 0.04 eV lower with no O–O or metal–metal bond. A wider search can still find lower ones. A sputtered or ALD film isn't made so, and its structure may differ.", "known_errors": "At 34 sites r²SCAN's search was repeated with twice the effort and another seed. Of their 50 lowest barriers, 37 stayed within 0.05 eV. The rest moved by a median of 24%, and three several-fold, mostly as the defect began in another form. At the full cutoff and with opposite finite differences, 12 hops' r²SCAN prefactors moved by 0.08 of a decade (root mean square; 20%), but the harmonic approximation itself wasn't tested. Converged again in cells eight times as large, in r²SCAN at the lower cutoff, 61 barriers moved by 0.10 eV (root mean square; 12% of their mean), and most where the defect rearranges the film widely. Nine more had saddles whose filled level lay over r²SCAN's conduction edge or within 0.3 eV of it, and at least four of those ionised. Even with their electrons kept at the defect, the nine fell by 25% on average (17% in HSE06 at those structures), and two by over 75%. At the same structures, 31 r²SCAN barriers differed in VASP by 0.05 eV (root mean square; 6%). Against the RPA at the same structures, 36 barriers of defects with H were on average 12% lower in r²SCAN, and 7 to 8% in HSE06 and DD-PBE0, while HISS's scattered by 12%. For 24 of bare vacancies, the root mean square difference was 5% in HSE06 and DD-PBE0, 10% in r²SCAN and 14% in HISS. ", "lab_check": "We found no measurement of single hops in a film, or of H⁻'s, so only H⁺'s long-range diffusion was tested. For H⁺ in crystalline In₂O₃, HSE06's diffusivity at 450 °C was 6 times the measured one, within our bar of 30 times, but its activation energy was 44% (0.21 eV) too high, which misses our bar of 25%. In amorphous InGaZnO₄, HSE06's diffusivity (a geometric mean of eight cells) was off from four measured ones by a factor of 12 (from the logarithms' root mean square), within the bar of 30, being about 12 times too low at 100 °C and 19 times too high at 400. Its activation energy was 54% (0.44 eV) over the slope through those four, which misses the bar of 25%, and the other methods' were 46 to 68% over. The search was widened after the first comparison, in which HSE06 had a factor of 14 and 61%. The four are from one study, by way of a later paper's figure, of films rich in H whose ratio we took to be 1:1:1, and don't lie on one line: deuterium's slope up to 200 °C is 0.89 eV, and H's from 300 °C is 1.29. In crystalline ZnO, where we set no bar as measured slopes disagree, HSE06's diffusivity at 300 °C was about 85 times two measured ones, which traps may lower. Models of films' anneals and transistors' drift that were built on like calculations have missed their tests against measurements.", "cell": {"atoms": "In7 Ga21 Zn42 O84", "side_Å": 12.43, "film's_density_g/cm³": 5.44}, "site": "cell 6, site 96, an O that was chosen at random, apart from its cell's others", "charges": [{"charge": "+1", "start": {"hydrogen_is": "a hydroxyl", "hydrogen": [{"nearest_O_Å": 0.993, "next_O_Å": 1.77, "between_those_O_Å": 2.73, "nearest_O's_metals": "Zn at 1.97 Å (4 O), Zn at 2.07 Å (4 O), In at 2.34 Å (6 O)", "Bader_charge_e": 0.6}]}, "search": "17 relaxations at neighbouring places, 36 NEBs and 35 saddles", "hops": [{"hop": "the proton moves to another O", "saddles_on_the_way": 1, "at_the_highest": "H turns on its O", "H_moves_Å": [2.99], "film's_change": {"furthest_move": "Zn by 1.06 Å", "move_over_0.5_Å": "2 Zn, 5 O, 1 In and 1 Ga", "bonds_broken": "1 In–O and 2 Zn–O", "bonds_made": "1 In–O, 2 Ga–O and 3 Zn–O"}, "saddle": {"its_unstable_mode_moves_most": "H", "hydrogen": [{"nearest_O_Å": 0.969, "next_O_Å": 2.34, "between_those_O_Å": 3.13, "nearest_O's_metals": "Ga at 1.86 Å (5 O), Zn at 1.96 Å (4 O)", "Bader_charge_e": 0.57}], "atoms_within_3.5_Å_of_the_moving_H_xyz": "H 0.00 0.00 0.00; O 0.65 0.47 0.54; Zn -0.55 1.45 1.73; O -1.65 -1.64 0.28; Zn 1.12 -1.03 -1.79; Ga 2.09 -0.64 0.94; Zn -2.45 0.05 -0.34; O -1.72 1.76 0.27; O -0.54 -0.41 -2.55; O 1.74 -2.11 -0.10; O 2.74 0.07 -1.08; O 1.03 -1.62 2.39; In 0.08 -3.05 0.90; Zn -0.63 3.14 -0.57; O 1.05 2.80 -1.41; O -1.34 0.14 3.05; Ga 2.61 1.90 -1.15; Zn -2.55 -1.20 2.00", "imaginary_wavenumber_cm⁻¹": 231}, "end": {"hydrogen_is": "a hydroxyl", "hydrogen": [{"nearest_O_Å": 0.988, "next_O_Å": 1.79, "between_those_O_Å": 2.76, "nearest_O's_metals": "Ga at 1.89 Å (5 O), Zn at 1.97 Å (4 O), Zn at 2.44 Å (5 O)", "Bader_charge_e": 0.61}]}, "end_over_the_start_eV": {"r²SCAN": 0.05, "HSE06": 0.04, "DD-PBE0": 0.02, "HISS": 0.02, "HSE06, relaxed": 0.04}, "barrier_eV": {"r²SCAN": 0.61, "HSE06": 0.67, "DD-PBE0": 0.69, "HISS": 0.81, "HSE06, relaxed": 0.67}, "barrier's_range_across_methods": {"eV": 0.2, "percent_of_their_mean": 29}, "zero-point_change_eV": -0.09, "rates": {"100 °C": {"prefactor_THz": 620.0, "log10_of_the_rate_per_second": {"r²SCAN": 6.5, "HSE06": 5.7, "DD-PBE0": 5.5, "HISS": 3.8, "HSE06, relaxed": 5.8}, "range_in_decades": 2.7, "H's_rate_over_D's": 1.2}, "250 °C": {"prefactor_THz": 490.0, "log10_of_the_rate_per_second": {"r²SCAN": 8.8, "HSE06": 8.2, "DD-PBE0": 8.0, "HISS": 6.9, "HSE06, relaxed": 8.3}, "range_in_decades": 1.9, "H's_rate_over_D's": 1.2}, "400 °C": {"prefactor_THz": 460.0, "log10_of_the_rate_per_second": {"r²SCAN": 10.1, "HSE06": 9.6, "DD-PBE0": 9.5, "HISS": 8.6, "HSE06, relaxed": 9.7}, "range_in_decades": 1.5, "H's_rate_over_D's": 1.2}}}, {"hop": "the proton moves to another O", "saddles_on_the_way": 2, "at_the_highest": "a rearrangement on the way", "H_moves_Å": [2.83], "film's_change": {"furthest_move": "Zn by 1.29 Å", "move_over_0.5_Å": "1 Zn", "bonds_broken": "1 Ga–O and 1 Zn–O", "bonds_made": "1 Ga–O and 2 Zn–O"}, "saddle": {"its_unstable_mode_moves_most": "H", "hydrogen": [{"nearest_O_Å": 0.97, "next_O_Å": 1.96, "between_those_O_Å": 2.71, "nearest_O's_metals": "Zn at 1.98 Å (4 O), Zn at 2.05 Å (4 O), In at 2.54 Å (7 O)", "Bader_charge_e": 0.56}], "atoms_within_3.5_Å_of_the_moving_H_xyz": "H 0.00 0.00 0.00; O 0.17 0.57 0.77; O 1.05 -1.43 -0.84; Zn 0.65 2.22 -0.36; In -0.79 -2.27 -0.61; In 1.77 -1.37 1.12; Zn -1.15 0.75 2.23; O 0.87 1.49 -2.14; O -0.19 -2.37 1.55; Zn 2.70 0.80 -1.46; O -2.80 -1.77 -0.18; O 3.34 -0.18 0.26; Ga -0.98 1.64 -2.78", "imaginary_wavenumber_cm⁻¹": 44}, "end": {"hydrogen_is": "a hydroxyl", "hydrogen": [{"nearest_O_Å": 0.99, "next_O_Å": 1.79, "between_those_O_Å": 2.59, "nearest_O's_metals": "Ga at 1.88 Å (4 O), Zn at 2.06 Å (4 O), Zn at 2.28 Å (4 O)", "Bader_charge_e": 0.62}]}, "end_over_the_start_eV": {"r²SCAN": 0.55, "HSE06": 0.52, "DD-PBE0": 0.51, "HISS": 0.51, "HSE06, relaxed": 0.51}, "barrier_eV": {"r²SCAN": 0.78, "HSE06": 0.81, "DD-PBE0": 0.81, "HISS": 0.88, "HSE06, relaxed": 0.8}, "barrier's_range_across_methods": {"eV": 0.1, "percent_of_their_mean": 13}, "zero-point_change_eV": -0.06, "rates": {"100 °C": {"prefactor_THz": 230.0, "log10_of_the_rate_per_second": {"r²SCAN": 3.9, "HSE06": 3.5, "DD-PBE0": 3.5, "HISS": 2.5, "HSE06, relaxed": 3.6}, "range_in_decades": 1.4, "H's_rate_over_D's": 1.0}, "250 °C": {"prefactor_THz": 220.0, "log10_of_the_rate_per_second": {"r²SCAN": 6.9, "HSE06": 6.6, "DD-PBE0": 6.6, "HISS": 5.9, "HSE06, relaxed": 6.6}, "range_in_decades": 1.0, "H's_rate_over_D's": 1.0}, "400 °C": {"prefactor_THz": 220.0, "log10_of_the_rate_per_second": {"r²SCAN": 8.5, "HSE06": 8.3, "DD-PBE0": 8.3, "HISS": 7.8, "HSE06, relaxed": 8.3}, "range_in_decades": 0.8, "H's_rate_over_D's": 1.0}}}, {"hop": "the proton moves to another O", "saddles_on_the_way": 2, "H_moves_Å": [3.09], "film's_change": {"furthest_move": "Zn by 1.73 Å", "move_over_0.5_Å": "2 Zn, 7 O, 2 In and 1 Ga", "bonds_broken": "2 In–O, 1 Ga–O and 3 Zn–O", "bonds_made": "1 In–O, 1 Ga–O and 7 Zn–O"}, "saddle": {"its_unstable_mode_moves_most": "H", "hydrogen": [{"nearest_O_Å": 1.119, "next_O_Å": 1.35, "between_those_O_Å": 2.45, "nearest_O's_metals": "Zn at 2.04 Å (4 O), Zn at 2.12 Å (4 O), In at 2.31 Å (5 O)", "Bader_charge_e": 0.6}], "atoms_within_3.5_Å_of_the_moving_H_xyz": "H 0.00 0.00 0.00; O 0.37 0.97 -0.43; O -0.23 -1.30 0.31; Zn -0.83 1.83 0.98; In 2.27 -0.34 -0.32; In -0.41 -1.17 -2.00; Zn -2.27 -1.17 0.60; O -1.72 0.42 1.95; O 1.66 -1.30 -2.01; O -2.44 -0.74 -1.63; In 0.82 -2.48 1.85; Zn 0.74 2.73 -1.56; O 2.70 -1.70 1.22; O 2.89 1.21 1.37", "imaginary_wavenumber_cm⁻¹": 354}, "end": {"hydrogen_is": "a hydroxyl", "hydrogen": [{"nearest_O_Å": 0.983, "next_O_Å": 1.72, "between_those_O_Å": 2.69, "nearest_O's_metals": "In at 2.18 Å (5 O), In at 2.29 Å (6 O), In at 2.54 Å (6 O)", "Bader_charge_e": 0.59}]}, "end_over_the_start_eV": {"r²SCAN": 0.11, "HSE06": 0.13, "DD-PBE0": 0.14, "HISS": 0.23, "HSE06, relaxed": 0.12}, "barrier_eV": {"r²SCAN": 0.98, "HSE06": 0.96, "DD-PBE0": 0.95, "HISS": 0.98, "HSE06, relaxed": 0.95}, "barrier's_range_across_methods": {"eV": 0.03, "percent_of_their_mean": 3}, "zero-point_change_eV": -0.14, "other_saddles_that_slow_it": [{"over_r²SCAN's_highest_eV": {"r²SCAN": -0.2, "HSE06": -0.15, "DD-PBE0": -0.14, "HISS": -0.1}, "imaginary_wavenumber_cm⁻¹": 44, "zero-point_change_eV": -0.06, "prefactor_THz": {"100 °C": 230.0, "250 °C": 220.0, "400 °C": 220.0}}], "rates": {"100 °C": {"prefactor_THz": 13000.0, "log10_of_the_rate_per_second": {"r²SCAN": 2.8, "HSE06": 3.0, "DD-PBE0": 3.1, "HISS": 2.4, "HSE06, relaxed": 3.1}, "range_in_decades": 0.7, "H's_rate_over_D's": 2.7}, "250 °C": {"prefactor_THz": 5100.0, "log10_of_the_rate_per_second": {"r²SCAN": 6.2, "HSE06": 6.2, "DD-PBE0": 6.3, "HISS": 5.7, "HSE06, relaxed": 6.3}, "range_in_decades": 0.5, "H's_rate_over_D's": 1.9}, "400 °C": {"prefactor_THz": 3200.0, "log10_of_the_rate_per_second": {"r²SCAN": 8.0, "HSE06": 8.0, "DD-PBE0": 8.0, "HISS": 7.6, "HSE06, relaxed": 8.1}, "range_in_decades": 0.4, "H's_rate_over_D's": 1.5}}, "notes": ["Its prefactor is unusually large, as the modes are much softer at the saddle. The harmonic rate may be too high.", "Its rates, and H's over D's (in r²SCAN), count the other saddle given too, while the barrier and the prefactor beside them are those of r²SCAN's highest alone. A height over it is from single points at both saddles, as the search left them, with spin tested only at a narrow gap. Relaxed HSE06 takes HSE06's."]}]}, {"charge": "−1", "start": {"hydrogen_is": "H on metal", "hydrogen": [{"nearest_O_Å": 2.464, "its_metals": "Zn at 1.57 Å (3 O), Zn at 1.85 Å (3 O)", "Bader_charge_e": -0.42}]}, "search": "22 relaxations at neighbouring places, 14 NEBs and 18 saddles", "ionising": "It can give electrons to the conduction band, as it becomes a hydroxyl. In r²SCAN the lowest such way found has its top 1.04 eV over the start. That is only an upper bound, and has no rate, since the band lies well over its true edge at this k-point.", "hops": [{"hop": "H moves among the metals", "saddles_on_the_way": 1, "H_moves_Å": [3.04], "film's_change": {"furthest_move": "O by 0.65 Å", "move_over_0.5_Å": "2 O", "bonds_broken": "1 Zn–O", "bonds_made": "2 Zn–O"}, "saddle": {"its_unstable_mode_moves_most": "H", "hydrogen": [{"nearest_O_Å": 2.311, "its_metals": "Ga at 1.69 Å (4 O), Zn at 2.04 Å (4 O)", "Bader_charge_e": -0.46}], "atoms_within_3.5_Å_of_the_moving_H_xyz": "H 0.00 0.00 0.00; Ga -0.52 -0.21 1.59; Zn 2.03 -0.10 0.12; O -2.21 -0.12 0.68; O 1.29 0.43 1.91; Zn -1.80 -1.27 -0.83; O 1.67 0.75 -1.66; Zn 0.14 2.13 -1.45; O -0.28 -1.88 -1.84; O 2.24 -2.01 0.03; O -0.34 -2.00 2.26; Zn 1.47 2.37 1.45; Ga 1.31 -2.67 -1.44; O 1.56 3.08 -0.37", "imaginary_wavenumber_cm⁻¹": 194}, "end": {"hydrogen_is": "H on metal", "hydrogen": [{"nearest_O_Å": 2.28, "its_metals": "Ga at 1.65 Å (4 O), Zn at 1.76 Å (4 O)", "Bader_charge_e": -0.46}]}, "end_over_the_start_eV": {"r²SCAN": 0.31, "HSE06": 0.32, "DD-PBE0": 0.34, "HISS": 0.45, "HSE06, relaxed": 0.32}, "barrier_eV": {"r²SCAN": 0.61, "HSE06": 0.65, "DD-PBE0": 0.69, "HISS": 0.84, "HSE06, relaxed": 0.66}, "barrier's_range_across_methods": {"eV": 0.23, "percent_of_their_mean": 33}, "zero-point_change_eV": -0.09, "rates": {"100 °C": {"prefactor_THz": 24.0, "log10_of_the_rate_per_second": {"r²SCAN": 5.1, "HSE06": 4.6, "DD-PBE0": 4.1, "HISS": 2.0, "HSE06, relaxed": 4.5}, "range_in_decades": 3.1, "H's_rate_over_D's": 1.4}, "250 °C": {"prefactor_THz": 15.0, "log10_of_the_rate_per_second": {"r²SCAN": 7.3, "HSE06": 6.9, "DD-PBE0": 6.6, "HISS": 5.1, "HSE06, relaxed": 6.8}, "range_in_decades": 2.2, "H's_rate_over_D's": 1.3}, "400 °C": {"prefactor_THz": 12.0, "log10_of_the_rate_per_second": {"r²SCAN": 8.5, "HSE06": 8.2, "DD-PBE0": 7.9, "HISS": 6.8, "HSE06, relaxed": 8.1}, "range_in_decades": 1.7, "H's_rate_over_D's": 1.3}}}, {"hop": "from H on metal to a hydroxyl", "saddles_on_the_way": 1, "H_moves_Å": [1.87], "film's_change": {"furthest_move": "Zn by 0.55 Å", "move_over_0.5_Å": "1 Zn", "bonds_broken": "1 Zn–O"}, "saddle": {"its_unstable_mode_moves_most": "H", "hydrogen": [{"nearest_O_Å": 1.387, "next_O_Å": 2.63, "between_those_O_Å": 2.89, "nearest_O's_metals": "Zn at 2.05 Å (5 O), In at 2.09 Å (6 O), In at 2.12 Å (6 O)", "its_metals": "Zn at 1.71 Å (2 O), Zn at 1.98 Å (3 O)", "Bader_charge_e": 0.02}], "atoms_within_3.5_Å_of_the_moving_H_xyz": "H 0.00 0.00 0.00; O -0.57 1.17 -0.47; Zn 0.74 -1.29 -0.85; Zn 1.40 -0.42 1.35; O -0.25 -0.90 -2.45; In -0.43 2.20 1.38; O 0.36 0.66 2.67; Zn -0.40 1.15 -2.52; O 2.85 0.51 0.50; In -2.65 1.37 -0.43; O -2.36 0.89 1.81; O -1.23 -2.77 1.22; O 1.41 2.95 0.39; Ga 2.65 1.88 -0.79; O -3.21 -0.82 -0.63; O 2.51 -2.10 -0.95; Zn -2.19 -1.49 -2.22", "imaginary_wavenumber_cm⁻¹": 1211}, "end": {"hydrogen_is": "a hydroxyl", "hydrogen": [{"nearest_O_Å": 0.992, "next_O_Å": 2.48, "between_those_O_Å": 2.83, "nearest_O's_metals": "Zn at 2.13 Å (5 O), In at 2.14 Å (6 O), In at 2.19 Å (6 O)", "Bader_charge_e": 0.49}], "trapped_electrons": {"of_the_highest_filled_level": "Zn with 2 O has 18% (and gains 0.59 e), Zn with 3 O has 10% (and gains 0.29 e)", "closest_of_those_metals": "Zn–Zn at 2.52 Å, against 3.14 in the perfect film"}}, "end_over_the_start_eV": {"r²SCAN": 0.49, "HSE06": 0.56, "DD-PBE0": 0.65, "HISS": 0.84, "HSE06, relaxed": 0.53}, "barrier_eV": {"r²SCAN": 0.92, "HSE06": 0.99, "DD-PBE0": 1.02, "HISS": 1.1, "HSE06, relaxed": 0.99}, "barrier's_range_across_methods": {"eV": 0.18, "percent_of_their_mean": 18}, "zero-point_change_eV": -0.05, "rates": {"100 °C": {"prefactor_THz": 65.0, "log10_of_the_rate_per_second": {"HSE06": 0.5, "DD-PBE0": 0.0, "HISS": -1.1, "HSE06, relaxed": 0.5}, "range_in_decades": 1.6, "H's_rate_over_D's": 3.8}, "250 °C": {"prefactor_THz": 26.0, "log10_of_the_rate_per_second": {"HSE06": 3.9, "DD-PBE0": 3.6, "HISS": 2.8, "HSE06, relaxed": 3.9}, "range_in_decades": 1.1, "H's_rate_over_D's": 2.2}, "400 °C": {"prefactor_THz": 18.0, "log10_of_the_rate_per_second": {"HSE06": 5.9, "DD-PBE0": 5.6, "HISS": 5.0, "HSE06, relaxed": 5.9}, "range_in_decades": 0.9, "H's_rate_over_D's": 1.8}}, "notes": ["At the saddle, in r²SCAN, the highest filled level lies over the conduction edge or within 0.3 eV of it, so in a larger cell the band may take its electrons.", "At the end, in r²SCAN, HSE06, HISS and relaxed HSE06, the highest filled level lies over the conduction edge or within 0.3 eV of it, so in a larger cell the band may take its electrons."]}]}], "note_on_the_runs": "A run of rough relaxations has up to four, with the time of all and the steps of the longest.", "run_times": ["rough r²SCAN relaxations of a search, in our DFT code, 11 runs (155 atoms): 84 to 553 s each on 8 vCPUs (AMD EPYC, Intel Xeon).", "rough r²SCAN bands, with their saddles and descents, in our DFT code, 50 runs (155 atoms): 123 to 2,189 s each on 8 vCPUs (AMD EPYC).", "r²SCAN saddle search and single point, in our DFT code, 6 runs (155 atoms): 211 to 574 s each on 8 vCPUs (AMD EPYC).", "single points in HSE06, DD-PBE0, HISS, with the search for lower states, in our DFT code, 10 runs (155 atoms): 34 to 89 s each on one H200.", "HSE06 saddle search and single point, in our DFT code, 5 runs (155 atoms): 22 to 31 s each on one H200.", "r²SCAN relaxation and single point, in our DFT code, 5 runs (155 atoms): 197 to 356 s each on 8 vCPUs (AMD EPYC, Intel Xeon).", "HSE06 relaxation and single point, in our DFT code, 5 runs (155 atoms): 20 to 31 s each on one H200.", "the whole cell's rough r²SCAN force constants, by finite differences, in our DFT code, 7 runs (155 atoms): 131 to 175 s each on one H200.", "the whole cell's rough r²SCAN force constants, by finite differences, in our DFT code (155 atoms): 187 s on one H100.", "single points in r²SCAN, HSE06, DD-PBE0, HISS, with the search for lower states, in our DFT code, 3 runs (155 atoms): 44 to 50 s each on one H100."]}